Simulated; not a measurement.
{"material": "SrTiO₃/AgNbO₃ on SrTiO₃(001)", "family": "junctions of perovskite oxides", "design": {"substrate": "SrTiO3", "face": "001", "first": "SrTiO3", "second": "AgNbO3"}, "junction": "SrTiO₃/AgNbO₃ on SrTiO₃(001)", "structure": "perovskite", "substrate": "SrTiO₃", "face": "(001)", "method": {"program": "dft", "version": "0.2.0 for most permittivities and relaxations of superlattices", "settings": "PAW at 520 eV. Each layer is relaxed in r²SCAN as a strained bulk crystal. Its band edges are those of a dielectric-dependent hybrid, which is PBE0 with its share of exact exchange set once to the inverse of the layer's electronic permittivity in r²SCAN. r²SCAN adds the shifts from a finer k-mesh and from spin–orbit coupling. The potentials at the atoms of an r²SCAN superlattice line up the two layers, whose middles are held while the interfaces relax, and the barriers are the mean of its two interfaces'."}, "check_against_measurements": {"summary": "The barrier for holes was compared with five measured junctions (Schafranek et al., 2011; Treske et al., 2015; Baniecki et al., 2017; Kim et al., 2019; Hoffmann et al., 2026), which are too few for a verdict. Two of the five are photoemission values that their authors think 0.3 and 0.4 eV too small, and two more junctions were left out since laboratories disagree. Its mean error was 0.58 eV in a value, more than the measured values' mean size of 0.34 eV, and 0.43 eV in a change between two junctions, which beats predicting no change (0.73 eV) only through one of the five. Two barriers calculated as 1.1 eV were measured as 0.16 and 0.30 eV, and one calculated as −0.54 eV as 0.15 eV. HSE06, which hadn't been chosen beforehand, did better on the same five, with 0.37 eV in a value and 0.16 eV in a change. The barrier for electrons did worse than predicting no change, with a mean error of 1.2 eV on six junctions, whose values were derived from valence offsets and gaps, or from tunnelling fits that their authors call underestimates (Kim et al., 2017 and 2019; Cho et al., 2021). Alloys and the gaps are unchecked.", "properties": {"barrier for holes": {"bar": "missed, with too few cases, an error in a change of 0.43 eV, against a bar of 0.35 and 0.73 for predicting no change, and an error in a value of 0.58 eV, against a bar of 0.17", "least_change_taken_as_resolved": "0.75 eV"}}, "failed": {"barrier for electrons": "an error in a change of 0.83 eV, against a bar of 0.13 and 0.27 for predicting no change"}}, "warnings": "An alloy is one small ordered cell, the interfaces are undoped, and the atoms don't vibrate. Whether a layer could be grown, or would relax its strain, separate or take another structure, is untested. Each bulk layer keeps a centre of inversion, so a ferroelectric is calculated unpolarised. The superlattice's free planes can polarise. In five junctions with a titanate, barring their moves in the plane changed the r²SCAN line-up by up to 0.05 eV. Relaxed in the DFT code's r²SCAN, eleven alloys' lattice constants lay from 0.1% below to 0.8% above the interpolated ones, so an alloy's strains can be out by that much. Two B cations in equal amounts are in rock-salt order, whose gap may be far from a random alloy's. The layers share an AO plane at one interface and a BO₂ plane at the other, and the barriers are the mean of the two. Those planes leave no charge even where the cations' valences differ, so any electron gas is left out.", "definitions": "The barrier for electrons is the second layer's conduction edge less the first's, and that for holes is the first's valence edge less the second's. Of the four methods, the last is the result, and the only one that the check against measurements speaks of. The substrate only sets the lattice in the plane. Strain is positive under tension, against a lattice that in an alloy is interpolated linearly between calculated ones.", "barriers_from_the_first_layer_into_the_second_eV": {"r²SCAN": {"electrons": -0.457, "holes": -0.387}, "HSE06": {"electrons": -0.653, "holes": -0.262}, "dielectric-dependent hybrid": {"electrons": -0.676, "holes": -0.541}, "that hybrid with spin–orbit coupling": {"electrons": -0.667, "holes": -0.602}}, "calculated_alignment": "straddling (type I)", "layers": [{"material": "SrTiO₃", "is_an_ordered_model_of_an_alloy": false, "strains_along_the_cell_vectors_in_the_plane_percent": [0.0, 0.0], "principal_strains_in_the_plane_percent": [0.0, 0.0], "strain_along_the_growth_percent": -0.07, "mean_bonds_A": {"Ti–O": 1.955}, "mean_B_O_B_angles_degrees": {"in the plane": 174.8, "across the plane": 172.7}, "electronic_permittivity_r2scan": 5.65, "share_of_exact_exchange": 0.177, "orbitals_of_the_edges_r2scan": {"valence": {"O 2p": 0.995, "Ti 3d": 0.005}, "conduction": {"Ti 3d": 1.0}}, "gap_eV": {"r²SCAN": 2.306, "HSE06": 3.384, "dielectric-dependent hybrid": 3.457, "that hybrid with spin–orbit coupling": 3.447}, "structure_before_relaxing_A": {"symbols": ["O", "O", "O", "O", "O", "O", "O", "O", "O", "O", "O", "O", "Ti", "Ti", "Ti", "Ti", "Sr", "Sr", "Sr", "Sr"], "cell": [[5.524, 0.0, 0.0], [0.0, 5.524, 0.0], [0.0, 0.0, 7.812]], "positions": [[1.2429, 1.5191, -0.195303], [4.0049, 1.2429, 0.195303], [1.5191, 4.2811, -0.195303], [4.2811, 4.0049, 0.195303], [0.276196, 0.0, 1.953], [2.485804, 2.762, 1.953], [1.2429, 1.5191, 4.101303], [4.0049, 1.2429, 3.710697], [1.5191, 4.2811, 4.101303], [4.2811, 4.0049, 3.710697], [-0.276196, 0.0, 5.859], [3.038196, 2.762, 5.859], [0.0, 0.0, 0.0], [2.762, 2.762, 0.0], [0.0, 0.0, 3.906], [2.762, 2.762, 3.906], [2.762, 0.0, 1.953], [0.0, 2.762, 1.953], [2.762, 0.0, 5.859], [0.0, 2.762, 5.859]]}, "structure_after_relaxing_A": {"symbols": ["O", "O", "O", "O", "O", "O", "O", "O", "O", "O", "O", "O", "Ti", "Ti", "Ti", "Ti", "Sr", "Sr", "Sr", "Sr"], "cell": [[5.524, 0.0, 0.0], [0.0, 5.524, 0.0], [0.0, 0.0, 7.806598]], "positions": [[1.380011, 1.382032, 7.718395], [4.142011, 1.379968, 0.088204], [1.381989, 4.144032, 7.718395], [4.143989, 4.141968, 0.088204], [0.123908, 0.000296, 1.95165], [2.638092, 2.762296, 1.95165], [1.380011, 1.382032, 3.991503], [4.142011, 1.379968, 3.815095], [1.381989, 4.144032, 3.991503], [4.143989, 4.141968, 3.815095], [5.400092, -0.000296, 5.854949], [2.885908, 2.761704, 5.854949], [0.0, -0.0, -0.0], [2.762, 2.762, -0.0], [0.0, -0.0, 3.903299], [2.762, 2.762, 3.903299], [2.764419, -0.000317, 1.95165], [-0.002419, 2.761683, 1.95165], [2.759581, 0.000317, 5.854949], [0.002419, 2.762317, 5.854949]]}}, {"material": "AgNbO₃", "is_an_ordered_model_of_an_alloy": false, "strains_along_the_cell_vectors_in_the_plane_percent": [-0.56, -0.56], "principal_strains_in_the_plane_percent": [-0.56, -0.56], "strain_along_the_growth_percent": 0.52, "mean_bonds_A": {"Nb–O": 1.991}, "mean_B_O_B_angles_degrees": {"in the plane": 158.2, "across the plane": 163.7}, "electronic_permittivity_r2scan": 7.23, "share_of_exact_exchange": 0.138, "orbitals_of_the_edges_r2scan": {"valence": {"O 2p": 0.424, "Ag 4d": 0.575}, "conduction": {"Nb 4d": 0.999}}, "gap_eV": {"r²SCAN": 1.462, "HSE06": 2.469, "dielectric-dependent hybrid": 2.24, "that hybrid with spin–orbit coupling": 2.178}, "structure_before_relaxing_A": {"symbols": ["O", "O", "O", "O", "O", "O", "O", "O", "O", "O", "O", "O", "Nb", "Nb", "Nb", "Nb", "Ag", "Ag", "Ag", "Ag"], "cell": [[5.524, 0.0, 0.0], [0.0, 5.524, 0.0], [0.0, 0.0, 7.882423]], "positions": [[1.2429, 1.5191, -0.197059], [4.0049, 1.2429, 0.197059], [1.5191, 4.2811, -0.197059], [4.2811, 4.0049, 0.197059], [0.276202, 0.0, 1.970606], [2.485798, 2.762, 1.970606], [1.2429, 1.5191, 4.138271], [4.0049, 1.2429, 3.744152], [1.5191, 4.2811, 4.138271], [4.2811, 4.0049, 3.744152], [-0.276202, 0.0, 5.911817], [3.038202, 2.762, 5.911817], [0.0, 0.0, 0.0], [2.762, 2.762, 0.0], [0.0, 0.0, 3.941211], [2.762, 2.762, 3.941211], [2.762, 0.0, 1.970606], [0.0, 2.762, 1.970606], [2.762, 0.0, 5.911817], [0.0, 2.762, 5.911817]]}, "structure_after_relaxing_A": {"symbols": ["O", "O", "O", "O", "O", "O", "O", "O", "O", "O", "O", "O", "Nb", "Nb", "Nb", "Nb", "Ag", "Ag", "Ag", "Ag"], "cell": [[5.524, 0.0, 0.0], [0.0, 5.524, 0.0], [0.0, 0.0, 7.897162]], "positions": [[1.153519, 1.605676, 7.697595], [3.915519, 1.156324, 0.199567], [1.608481, 4.367676, 7.697595], [4.370481, 3.918324, 0.199567], [0.277247, 0.056653, 1.974291], [2.484753, 2.818653, 1.974291], [1.153519, 1.605676, 4.148148], [3.915519, 1.156324, 3.749014], [1.608481, 4.367676, 4.148148], [4.370481, 3.918324, 3.749014], [5.246753, -0.056653, 5.922872], [3.039247, 2.705347, 5.922872], [0.0, 0.0, -0.0], [2.762, 2.762, -0.0], [0.0, 0.0, 3.948581], [2.762, 2.762, 3.948581], [2.760352, -0.04939, 1.974291], [0.001648, 2.71261, 1.974291], [2.763648, 0.04939, 5.922872], [-0.001648, 2.81139, 5.922872]]}}], "superlattice": {"thicknesses_A": {"AgNbO₃": 21.7, "SrTiO₃": 25.4}, "atoms_held": [1, 3, 6, 8, 11, 14, 17, 20, 23, 26, 29, 31, 34, 36, 39, 42, 45, 48, 51, 53, 56, 59, 63, 66, 70, 73, 76, 79, 82, 85, 89, 92, 95, 98, 102, 105, 108, 111, 115, 118], "structure_before_relaxing_A": {"symbols": ["O", "O", "O", "O", "O", "O", "O", "O", "O", "O", "O", "O", "O", "O", "O", "O", "O", "O", "O", "O", "O", "O", "O", "O", "O", "O", "O", "O", "O", "O", "O", "O", "O", "Nb", "Nb", "Nb", "Nb", "Nb", "Nb", "Nb", "Nb", "Nb", "Nb", "Nb", "Ag", "Ag", "Ag", "Ag", "Ag", "Ag", "Ag", "Ag", "Ag", "Ag", "Ag", "O", "O", "O", "O", "O", "O", "O", "O", "O", "O", "O", "O", "O", "O", "O", "O", "O", "O", "O", "O", "O", "O", "O", "O", "O", "O", "O", "O", "O", "O", "O", "O", "O", "O", "O", "O", "O", "O", "O", "Ti", "Ti", "Ti", "Ti", "Ti", "Ti", "Ti", "Ti", "Ti", "Ti", "Ti", "Ti", "Ti", "Sr", "Sr", "Sr", "Sr", "Sr", "Sr", "Sr", "Sr", "Sr", "Sr", "Sr", "Sr", "Sr"], "cell": [[5.524, 0.0, 0.0], [0.0, 5.524, 0.0], [0.0, 0.0, 47.088639]], "positions": [[1.153519, 1.605676, 46.889072], [1.153519, 1.605676, 7.697595], [1.153519, 1.605676, 15.594757], [3.915519, 1.156324, 8.096729], [3.915519, 1.156324, 15.993891], [1.608481, 4.367676, 46.889072], [1.608481, 4.367676, 7.697595], [1.608481, 4.367676, 15.594757], [4.370481, 3.918324, 8.096729], [4.370481, 3.918324, 15.993891], [0.277247, 0.056653, 1.974291], [0.277247, 0.056653, 9.871453], [0.277247, 0.056653, 17.768615], [2.484753, 2.818653, 1.974291], [2.484753, 2.818653, 9.871453], [2.484753, 2.818653, 17.768615], [1.153519, 1.605676, 4.148148], [1.153519, 1.605676, 12.04531], [1.153519, 1.605676, 19.942472], [3.915519, 1.156324, 3.749014], [3.915519, 1.156324, 11.646176], [3.915519, 1.156324, 19.543338], [1.608481, 4.367676, 4.148148], [1.608481, 4.367676, 12.04531], [1.608481, 4.367676, 19.942472], [4.370481, 3.918324, 3.749014], [4.370481, 3.918324, 11.646176], [4.370481, 3.918324, 19.543338], [5.246753, 5.467347, 5.922872], [5.246753, 5.467347, 13.820034], [3.039247, 2.705347, 5.922872], [3.039247, 2.705347, 13.820034], [3.039247, 2.705347, 21.717196], [0.0, 0.0, -0.0], [0.0, 0.0, 7.897162], [0.0, 0.0, 15.794324], [2.762, 2.762, 7.897162], [2.762, 2.762, 15.794324], [0.0, 0.0, 3.948581], [0.0, 0.0, 11.845743], [0.0, 0.0, 19.742905], [2.762, 2.762, 3.948581], [2.762, 2.762, 11.845743], [2.762, 2.762, 19.742905], [2.760352, 5.47461, 1.974291], [2.760352, 5.47461, 9.871453], [2.760352, 5.47461, 17.768615], [0.001648, 2.71261, 1.974291], [0.001648, 2.71261, 9.871453], [0.001648, 2.71261, 17.768615], [2.763648, 0.04939, 5.922872], [2.763648, 0.04939, 13.820034], [5.522352, 2.81139, 5.922872], [5.522352, 2.81139, 13.820034], [5.522352, 2.81139, 21.717196], [1.380011, 1.382032, 23.580642], [1.380011, 1.382032, 31.38724], [1.380011, 1.382032, 39.193838], [4.142011, 1.379968, 23.757049], [4.142011, 1.379968, 31.563647], [4.142011, 1.379968, 39.370245], [4.142011, 1.379968, 0.088204], [1.381989, 4.144032, 23.580642], [1.381989, 4.144032, 31.38724], [1.381989, 4.144032, 39.193838], [4.143989, 4.141968, 23.757049], [4.143989, 4.141968, 31.563647], [4.143989, 4.141968, 39.370245], [4.143989, 4.141968, 0.088204], [0.123908, 0.000296, 25.620495], [0.123908, 0.000296, 33.427093], [0.123908, 0.000296, 41.233691], [2.638092, 2.762296, 25.620495], [2.638092, 2.762296, 33.427093], [2.638092, 2.762296, 41.233691], [1.380011, 1.382032, 27.660348], [1.380011, 1.382032, 35.466946], [1.380011, 1.382032, 43.273544], [4.142011, 1.379968, 27.48394], [4.142011, 1.379968, 35.290538], [4.142011, 1.379968, 43.097136], [1.381989, 4.144032, 27.660348], [1.381989, 4.144032, 35.466946], [1.381989, 4.144032, 43.273544], [4.143989, 4.141968, 27.48394], [4.143989, 4.141968, 35.290538], [4.143989, 4.141968, 43.097136], [5.400092, 5.523704, 21.717196], [5.400092, 5.523704, 29.523794], [5.400092, 5.523704, 37.330392], [5.400092, 5.523704, 45.13699], [2.885908, 2.761704, 29.523794], [2.885908, 2.761704, 37.330392], [2.885908, 2.761704, 45.13699], [0.0, 0.0, 23.668845], [0.0, 0.0, 31.475443], [0.0, 0.0, 39.282041], [2.762, 2.762, 23.668845], [2.762, 2.762, 31.475443], [2.762, 2.762, 39.282041], [2.762, 2.762, -0.0], [0.0, 0.0, 27.572144], [0.0, 0.0, 35.378742], [0.0, 0.0, 43.18534], [2.762, 2.762, 27.572144], [2.762, 2.762, 35.378742], [2.762, 2.762, 43.18534], [2.764419, 5.523683, 25.620495], [2.764419, 5.523683, 33.427093], [2.764419, 5.523683, 41.233691], [5.521581, 2.761683, 25.620495], [5.521581, 2.761683, 33.427093], [5.521581, 2.761683, 41.233691], [2.759581, 0.000317, 21.717196], [2.759581, 0.000317, 29.523794], [2.759581, 0.000317, 37.330392], [2.759581, 0.000317, 45.13699], [0.002419, 2.762317, 29.523794], [0.002419, 2.762317, 37.330392], [0.002419, 2.762317, 45.13699]]}, "structure_after_relaxing_A": {"symbols": ["O", "O", "O", "O", "O", "O", "O", "O", "O", "O", "O", "O", "O", "O", "O", "O", "O", "O", "O", "O", "O", "O", "O", "O", "O", "O", "O", "O", "O", "O", "O", "O", "O", "Nb", "Nb", "Nb", "Nb", "Nb", "Nb", "Nb", "Nb", "Nb", "Nb", "Nb", "Ag", "Ag", "Ag", "Ag", "Ag", "Ag", "Ag", "Ag", "Ag", "Ag", "Ag", "O", "O", "O", "O", "O", "O", "O", "O", "O", "O", "O", "O", "O", "O", "O", "O", "O", "O", "O", "O", "O", "O", "O", "O", "O", "O", "O", "O", "O", "O", "O", "O", "O", "O", "O", "O", "O", "O", "O", "Ti", "Ti", "Ti", "Ti", "Ti", "Ti", "Ti", "Ti", "Ti", "Ti", "Ti", "Ti", "Ti", "Sr", "Sr", "Sr", "Sr", "Sr", "Sr", "Sr", "Sr", "Sr", "Sr", "Sr", "Sr", "Sr"], "cell": [[5.524, 0.0, 0.0], [0.0, 5.524, 0.0], [0.0, 0.0, 47.088639]], "positions": [[1.508282, 1.330892, 46.860927], [1.153519, 1.605676, 7.697595], [1.122486, 1.623305, 15.564909], [3.915519, 1.156324, 8.096729], [3.901389, 1.139033, 15.967466], [1.260977, 4.077492, 46.863126], [1.608481, 4.367676, 7.697595], [1.634959, 4.387198, 15.623706], [4.370481, 3.918324, 8.096729], [4.377871, 3.904986, 16.017532], [0.301054, 0.030291, 2.002691], [0.277247, 0.056653, 9.871453], [0.246831, 0.13767, 17.76074], [2.479122, 2.788242, 1.977995], [2.484753, 2.818653, 9.871453], [2.484137, 2.744693, 17.764184], [1.128278, 1.623223, 4.161787], [1.153519, 1.605676, 12.04531], [1.177143, 1.589275, 20.030077], [3.884646, 1.126446, 3.739015], [3.915519, 1.156324, 11.646176], [3.858793, 1.086929, 19.656764], [1.629379, 4.389983, 4.157696], [1.608481, 4.367676, 12.04531], [1.649811, 4.395097, 19.859446], [4.408754, 3.892458, 3.728958], [4.370481, 3.918324, 11.646176], [4.408387, 3.891767, 19.517837], [5.234056, 5.445915, 5.927681], [5.246753, 5.467347, 13.820034], [3.03533, 2.69485, 5.921532], [3.039247, 2.705347, 13.820034], [2.995336, 2.812205, 21.685427], [-0.000152, -0.042914, 0.089396], [0.0, 0.0, 7.897162], [0.016965, -0.144819, 15.796939], [2.762, 2.762, 7.897162], [2.72409, 2.609954, 15.788216], [-0.038328, 0.160949, 3.993442], [0.0, 0.0, 11.845743], [0.002504, 0.122705, 19.752939], [2.792584, 2.927543, 3.919568], [2.762, 2.762, 11.845743], [2.813004, 2.87985, 19.733689], [2.752094, 5.553543, 1.913214], [2.760352, 5.47461, 9.871453], [2.771738, 5.45718, 17.7528], [0.029404, 2.784686, 1.909587], [0.001648, 2.71261, 9.871453], [0.015392, 2.693011, 17.778759], [2.716554, 0.117582, 5.932999], [2.763648, 0.04939, 13.820034], [5.541247, 2.861937, 5.932609], [5.522352, 2.81139, 13.820034], [5.549451, 2.844154, 21.890204], [1.356836, 1.379809, 23.559674], [1.380011, 1.382032, 31.38724], [1.353, 1.427189, 39.186706], [4.099905, 1.333986, 23.785309], [4.142011, 1.379968, 31.563647], [4.117758, 1.375819, 39.377738], [4.295542, 1.621111, 0.10892], [1.413224, 4.167451, 23.626257], [1.381989, 4.144032, 31.38724], [1.40571, 4.191274, 39.185412], [4.118492, 4.149881, 23.856334], [4.143989, 4.141968, 31.563647], [4.169407, 4.140288, 39.376179], [3.968474, 4.370319, 0.111467], [0.142049, 0.022751, 25.622672], [0.123908, 0.000296, 33.427093], [0.144412, 0.024698, 41.234226], [2.619765, 2.715885, 25.625627], [2.638092, 2.762296, 33.427093], [2.618117, 2.789421, 41.231165], [1.415321, 1.335126, 27.690445], [1.380011, 1.382032, 35.466946], [1.389782, 1.403245, 43.292734], [4.178355, 1.398374, 27.495727], [4.142011, 1.379968, 35.290538], [4.147739, 1.415647, 43.063071], [1.354346, 4.099036, 27.656343], [1.381989, 4.144032, 35.466946], [1.368618, 4.168138, 43.294041], [4.116328, 4.157879, 27.467402], [4.143989, 4.141968, 35.290538], [4.139683, 4.17961, 43.06626], [5.342087, 5.398832, 21.685272], [5.396207, 5.50873, 29.525483], [5.400092, 5.523704, 37.330392], [5.334156, 5.580895, 45.137566], [2.891411, 2.767156, 29.525538], [2.885908, 2.761704, 37.330392], [2.947306, 2.811731, 45.13644], [-0.006022, 0.096005, 23.688363], [0.0, 0.0, 31.475443], [0.003513, -0.038653, 39.274203], [2.774089, 2.870396, 23.691794], [2.762, 2.762, 31.475443], [2.759668, 2.723211, 39.292392], [2.752722, 2.69686, 0.061199], [-0.004482, 0.063198, 27.577151], [0.0, 0.0, 35.378742], [-0.004771, -0.055217, 43.16673], [2.75363, 2.819925, 27.575639], [2.762, 2.762, 35.378742], [2.76874, 2.705496, 43.208968], [2.755344, 5.581957, 25.642511], [2.764419, 5.523683, 33.427093], [2.764042, 5.492855, 41.224594], [5.522275, 2.819456, 25.600428], [5.521581, 2.761683, 33.427093], [5.523566, 2.730504, 41.224514], [2.753426, 0.105104, 21.842723], [2.759695, 0.015269, 29.531358], [2.759581, 0.000317, 37.330392], [2.755912, -0.059342, 45.098611], [-0.001296, 2.780381, 29.52425], [0.002419, 2.762317, 37.330392], [0.000616, 2.704574, 45.098482]]}}, "run_times": ["r²SCAN relaxation of a strained layer in the DFT code, 2 runs (20 atoms): 23 to 38 s each on 16 vCPUs (AMD EPYC).", "r²SCAN bands and permittivity of a strained layer in the DFT code (20 atoms): 263 s on 16 vCPUs (AMD EPYC).", "r²SCAN, HSE06, dielectric-dependent hybrid and spin–orbit levels of a strained layer in the DFT code, 2 runs (20 atoms): 81 to 160 s each on 16 vCPUs (AMD EPYC, Intel Xeon).", "r²SCAN relaxation of a strained layer in the DFT code, 2 runs (20 atoms): 22 to 35 s each on 16 vCPUs (AMD EPYC).", "r²SCAN bands and permittivity of a strained layer in the DFT code (20 atoms): 57 s on 16 vCPUs (AMD EPYC).", "r²SCAN relaxation of the superlattice (120 atoms): 420 s on 16 vCPUs (AMD EPYC)."]}